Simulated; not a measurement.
{"formula": "SrRhF6", "space_group": "Fm-3m", "property": "electric field gradients and quadrupole couplings", "method": {"name": "r²SCAN", "program": "dft", "known_error": "In our tests on 74 crystals, none a known magnet or with a U, 83 quadrupole couplings lay typically 10% from the measured ones, but small ones can be far off, and in four salts with nearly degenerate d orbitals Fe's Mössbauer splittings were mostly 1.6 to 3 times too large."}, "notes": ["The gradients are for atoms at rest. Vzz is the tensor's principal value of largest size. A coupling is the size of eQVzz/h, for the isotope's tabulated quadrupole moment Q (Stone, IAEA, INDC(NDS)-0833, 2021).", "The remaining notes are on the crystal's structure and ground state.", "r²SCAN can choose the wrong magnetic order, or give one to a crystal that really has none."], "caution": "The crystal's structure or ground state is in some doubt; see the notes after the results.", "structure": {"cell": {"a": 8.626}, "sites": [["Sr", "4a", 0, 0, 0], ["Rh", "4b", 0.5, 0.5, 0.5], ["F", "24e", 0.2784, 0, 0]], "relaxed_in": "r²SCAN", "starting_structure": "a calculated one from the Alexandria database"}, "values": {"sites": {"Sr": {"Vzz_1e21_V_per_m2": -3.36, "asymmetry": 0.0, "isotope": "87Sr", "quadrupole_coupling_size_MHz": 24.8, "highest_NQR_line_MHz": 4.13}, "Rh": {"Vzz_1e21_V_per_m2": -27.0, "asymmetry": 0.0}, "F": {"Vzz_1e21_V_per_m2": 18.4, "asymmetry": 0.0, "Vzz_axis": "along ⟨100⟩ (towards a neighbouring Rh)"}}}, "ground_state": {"method": "r²SCAN", "program": "dft", "energy_above_hull_meV_per_atom": 53, "magnetic_order": "antiferromagnetic"}, "notes_on_the_results": {"notes": ["Among the atoms of F, Vzz lies along 3 different directions.", "By Löwdin's projections, F's p orbital along the axis of Vzz holds 1.69 electrons, and the two across it 1.96 each on average. These counts move charge from anions to cations, so they compare only between sites with like neighbours, and to about 0.03 electron. In our tests such counts followed large changes of a gradient, but not always those of about 10%.", "The gradients are those of the magnetic state, whose order, uneven filling of the orbitals or slight distortion can give a site a gradient or an asymmetry that the structure's symmetry forbids. Where it makes a site's atoms differ, the largest is given. Vzz runs from +16.7 to +18.4 at F. An NQR line leaves out the hyperfine field of that order, which would split it.", "The remaining notes are on the crystal's structure and ground state.", "The crystal lies 53 meV per atom above another structure of this formula, one built by analogy with a form of BaIrF₆, in space group R-3.", "Another structure of this formula, one from the Materials Project in space group R-3m, lies 47 meV per atom below the crystal.", "A distortion to a lower symmetry shifts atoms by up to 0.04 Å, which is averaged out in the structure that is given.", "Without a U, the gap in r²SCAN of a compound with moments on an open d shell can be several times too narrow.", "The ground state leaves out spin–orbit coupling, which is strong on Rh, and can change or remove the moments, and with them the order and any gap."]}, "run_times": {"this_property": ["r²SCAN single point with electric field gradients (16 atoms, 108 k-points, spin-polarised): 17 s on 16 vCPUs (AMD EPYC).", "r²SCAN single point (16 atoms, 108 k-points, spin-polarised): 16 s on 16 vCPUs (AMD EPYC).", "Together these used 8.8 vCPU-minutes."]}}